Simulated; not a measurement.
{"formula": "IrSe2", "space_group": "Pnma", "property": "relaxed structure and ground state", "method": {"name": "vdW-DF2", "program": "VASP 6.6.1", "in_general": "The crystal is relaxed with density functional theory in VASP, a plane-wave PAW code, using vdW-DF2, a nonlocal van der Waals functional, with spin. DFT starts from a learned potential's guess (PET-MAD or PET-OMat) where that lies near the starting structure, and from the starting structure too where the guess goes far. A few collinear magnetic orders are tried wherever a moment survives, and the relaxation keeps the starting symmetry unless such an order lowers it. All this is at 0 K, for perfectly ordered crystals, without zero-point energy, spin–orbit coupling or a Hubbard U. VASP gives the energies, forces and stresses, and our own optimiser moves the atoms and the cell, with the stress corrected for the finite cutoff."}, "structure": {"cell": {"a": 22.068, "b": 3.901, "c": 6.238}, "sites": [["Ir", "4c", 0.0753, 0.25, 0.074], ["Ir", "4c", 0.3058, 0.25, 0.0606], ["Se", "4c", 0.1213, 0.25, 0.4538], ["Se", "4c", 0.261, 0.25, 0.6882], ["Se", "4c", 0.3625, 0.25, 0.4303], ["Se", "4c", 0.4923, 0.25, 0.7247]], "relaxed_in": "vdW-DF2", "starting_structure": "a measured one from the Crystallography Open Database", "before_relaxation": {"space_group": "Pnma", "cell": {"a": 20.94, "b": 3.74, "c": 5.93}, "sites": [["Ir", "4c", 0.076, 0.25, 0.073], ["Ir", "4c", 0.304, 0.25, 0.058], ["Se", "4c", 0.121, 0.25, 0.455], ["Se", "4c", 0.263, 0.25, 0.676], ["Se", "4c", 0.363, 0.25, 0.426], ["Se", "4c", 0.493, 0.25, 0.73]]}}, "values": {"volume_Å3_per_atom": 22.37, "density_g_per_cm3": 8.66, "formation_energy_eV_per_atom": -0.293, "band_gap_eV": 0.0, "magnetic_order": "none"}, "measured": ["Measured at an unlisted temperature: a = 20.940 Å, b = 3.740 Å and c = 5.930 Å (Wyckoff, Crystal Structures, volume 1, 1963; COD 9009096). The relaxed volume is 15.6% larger. In the measured cell, the relaxed fractional coordinates put every atom within 0.09 Å of its measured place."], "notes_on_the_results": {"notes": ["Relaxed IrSe₂: space group Pnma, 24 atoms in the primitive cell, 22.37 Å³ per atom, 8.66 g/cm³", "Neighbours: Ir1 has 6 Se at 2.55 to 2.63 Å [IrSe₆ octahedron, angles 82 to 100°]. Ir2 has 6 Se at 2.52 to 2.62 Å [IrSe₆ octahedron, angles 82 to 99°]. Se1 has 3 Ir (1 at 2.58 and 2 at 2.61 Å). Se2 has 3 Ir (1 at 2.52 and 2 at 2.57 Å) and 1 Se at 2.76 Å. Se3 has 3 Ir (2 at 2.55 and 1 at 2.62 Å) and 1 Se at 2.76 Å. Se4 has 3 Ir (1 at 2.61 and 2 at 2.63 Å). The shortest Ir–Ir distance is 3.90 Å.", "Formation energy: −0.293 eV per atom, from fcc Ir (space group Fm-3m) and trigonal Se (space group P3_121).", "Magnetism: no moments. No lower state came from starting with parallel spins.", "Band gap (vdW-DF2): none, so it is a metal. The density of states at the Fermi level, averaged over about 0.1 eV, is 0.20 per eV per atom."]}, "run_times": {"this_calculation": ["VASP, vdW-DF2 single point, 4 runs (24 atoms): from 81 s (48 k-points, light settings) to 3.5 min (48 k-points, spin-polarised, light settings) on 32 vCPUs (AMD EPYC), summing to 10 min.", "The learned potential PET-OMat, finite-difference Hessian to precondition DFT's relaxation, 2 runs (24 atoms): 9 to 10 s each on 4 vCPUs (Intel Xeon).", "VASP, vdW-DF2 relaxation, 2 runs (24 atoms): 4.2 min (20 k-points, 4 steps) and 5.1 min (36 k-points, 3 steps) on 32 vCPUs.", "VASP, vdW-DF2 single point with band energies (24 atoms, 80 k-points, bands at 259 k-points): 16 min on 32 vCPUs (AMD EPYC).", "Together these used 19 vCPU-hours."]}}